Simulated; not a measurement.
{"fragment": "SiCl2I2", "formula": "SiCl2I2", "face": "TaSi₂(10-12)", "about": "Part of a network of reactions for the thermal atomic layer deposition of TaSi2 on itself. The slab was cut from the crystal at rev-vdW-DF2's lattice (a = 4.800, c = 6.586 Å), and is 7.6 Å thick, with its lowest 52% of atoms held and Si outermost. In rev-vdW-DF2 it had the lowest surface energy of 24 endings of 6 low-index faces that aren't polar, each in its smallest cell, at chemical potentials midway between those of the film's equilibria with its two neighbouring solids. In rev-vdW-DF2's tests of this slab with Cl, CO and an adatom, a finer k-mesh than the energies' moved an energy of adsorption by up to 0.009 eV (0.6%), a wider cell (where the site was the same) by 0.01 eV (0.7%), and more held layers by 0.06 eV (3.8%), where the percentages are of those energies' mean size.", "method": "Plane-wave PAW DFT. rev-vdW-DF2 made the structures and vibrations, from starts that learned potentials proposed, and r²SCAN+rVV10, optB88-vdW and RPBE are single points on those structures. optB88-vdW is close kin to rev-vdW-DF2, so their agreement shows little, and RPBE has no dispersion, so it binds large fragments too weakly. A star marks what is adsorbed. Each fragment is alone in its cell on a clean face, where a film that grows is crowded and rough. Energies are electronic, with no zero-point energy unless they say so. The slab is Ta27Si60, with its lowest 45 atoms held, in a cell of 1.53 nm² by 27.5 Å, with a dipole correction. Its k-mesh is 2×2 shifted for structures and 3×3 shifted for energies, which are extrapolated from a Gaussian smearing of 0.2 eV. Each energy had a search for lower electronic states. rev-vdW-DF2's also tested for a magnet, and the other methods have spin only where it found one. Free molecules and solids were relaxed in rev-vdW-DF2 too, in cells and meshes of their own, and each method has one cutoff for them and the slab. Atoms count as bonded within 1.22 times the sum of their covalent radii plus 0.1 Å, and hollows of different stacking aren't told apart. Wavenumbers are with the slab held still, so by the reduced mass the stretch of a bond to one of its atoms is too low, by up to about half where that atom is much the lighter.", "search": "The learned potential PET-MAD relaxed 112 starts, which were made by bringing the free molecule down onto the face, so a form that lies behind a barrier isn't among them. It then tried 96 changes to the lowest. Another learned potential relaxed 144 more starts. DFT relaxed 5 of the proposed structures.", "known_errors": ["Against 9 binding energies of H, O and small molecules on Ru, Rh and Ir, derived from measurements, the mean absolute error was 0.33 eV (29% of the mean size) in rev-vdW-DF2, 0.49 (43%) in r²SCAN+rVV10, 0.33 (29%) in optB88-vdW and 0.29 (25%) in RPBE. In rev-vdW-DF2, all of them were too strong. RPBE's error is mostly that of NH₃ and two alkanes, which it binds too weakly or not at all. In rev-vdW-DF2, 7 differences between them of over 0.2 eV (0.61 on average) were 25% off, and 100% had the right sign. So rev-vdW-DF2 missed our pass mark (0.2 eV and 25%, with differences under 50% off and 85% right in sign). Trends between faces are barely tested. No measured case had a halogen, a precursor or a large ligand, or was on Mo or a compound.", "A random 75 early fragments were searched again, about three times as hard and from another seed. In rev-vdW-DF2 that found a state over 0.1 eV lower (3% of a mean formation energy) in 6 of them, by at most 0.8 eV. The larger ones among them had had about 50 to 65 starts on PET-MAD, where later ones have 112."], "adsorption_energy_eV": {"reaction": "SiCl2I2(g) → SiCl2I2*", "rev-vdW-DF2": -0.6, "r²SCAN+rVV10": -0.57, "optB88-vdW": -0.65, "RPBE": 0.39, "range": "1.04 eV, 188% of their mean size (0.08 eV without RPBE)", "signs": "differ, but only by RPBE's"}, "formation_energy_eV": {"reaction": "2 HCl(g) + SiH4(g) + 2 HI(g) → SiCl2I2* + 4 H2(g)", "rev-vdW-DF2": -3.46, "r²SCAN+rVV10": -3.56, "optB88-vdW": -3.6, "RPBE": -2.1, "range": "1.50 eV, 47% of their mean size (0.14 eV without RPBE)", "signs": "agree"}, "desorption": {"about": "Whole, by detailed balance with an ideal gas, assuming that every collision sticks with no barrier, on 15 sites a nm². It may react sooner. The adsorbate's atoms vibrate harmonically on a rigid slab, with imaginary modes and those under 50 cm⁻¹ raised to that, which understates the entropy of what is loosely bound.", "°C": [200, 300, 400], "rev-vdW-DF2_zero_point_change_on_adsorbing_eV": 0.01, "free_energy_of_adsorption_at_10_Pa_eV": {"rev-vdW-DF2": [0.73, 0.99, 1.25], "r²SCAN+rVV10": [0.76, 1.02, 1.28], "optB88-vdW": [0.67, 0.94, 1.19]}, "log10_rate_constant_per_s": {"rev-vdW-DF2": [11.4, 12.3, 12.9], "r²SCAN+rVV10": [11.7, 12.5, 13.1], "optB88-vdW": [10.8, 11.8, 12.5], "range": [0.9, 0.7, 0.6]}, "unbound_at_this_structure_or_too_weakly_bound_for_a_rate_in": ["RPBE"]}, "in_rev-vdW-DF2": {"bonded": "I to 1 Ta", "bonds_to_the_slab_Å": {"I5–Ta(s)": [3.0]}, "own_bonds_Å": {"Cl1–Si2": 2.05, "Si2–Cl3": 2.05, "Si2–I4": 2.47, "Si2–I5": 2.56}, "bader_charge_e": -0.07, "bader_charges_e": {"Cl1": -0.71, "Si2": 2.02, "Cl3": -0.72, "I4": -0.38, "I5": -0.28}, "work_function_eV": {"clean": 4.94, "with_it": 4.58}, "d_band_centre_of_the_bonded_atoms_when_clean_eV": 0.62, "largest_move_of_a_slab_atom_Å": 0.13, "wavenumbers_cm-1": "8 21 26 33 36 61 76 98 107 131 138 223 357 502 560", "poses_and_their_eV_above_it_on_the_structures_mesh": [["I to 1 Ta", 0.0], ["no bond to the slab", 0.03], ["I to 1 Ta", 0.04]], "structure_Å": "Cl1 0.00 0.00 5.64; Si2 0.48 -0.01 3.64; Cl3 1.62 1.63 3.18; I4 1.75 -2.05 3.07; I5 -1.68 -0.02 2.27; Ta(s) -1.17 0.06 -0.69"}, "run_times": ["a search for a fragment's poses with the learned potential PET-MAD (92 atoms): 656 s on 16 vCPUs (AMD EPYC).", "relaxations with a learned potential, and not DFT (92 atoms): 19 s on one shared H100.", "rev-vdW-DF2 relaxation of a slab, 6 runs (87 to 92 atoms): 36 to 545 s each on 16 vCPUs (AMD EPYC, Intel Xeon).", "rev-vdW-DF2 single point on a slab, with a search for lower electronic states, 3 runs (87 to 92 atoms): 43 to 610 s each on 16 vCPUs (AMD EPYC).", "r²SCAN+rVV10 single point on a slab, with a search for lower electronic states, 2 runs (87 to 92 atoms): 223 to 309 s each on 16 vCPUs (AMD EPYC).", "optB88-vdW single point on a slab, with a search for lower electronic states, 2 runs (87 to 92 atoms): 106 to 113 s each on 16 vCPUs (AMD EPYC).", "RPBE single point on a slab, with a search for lower electronic states, 2 runs (87 to 92 atoms): 67 to 110 s each on 16 vCPUs (AMD EPYC).", "rev-vdW-DF2 force constants of an adsorbate by finite differences in the DFT code (92 atoms): 845 s on 16 vCPUs (AMD EPYC)."]}